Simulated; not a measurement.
{"formula": "Y3Pd2Au", "space_group": "P4/mmm", "property": "Bader charges", "method": {"name": "r²SCAN, with Bader's analysis of the density", "program": "our DFT code", "known_error": "In our tests on over 100 crystals, our DFT code's and VASP's mean charges of an element differed by 0.01 e in the median, and by about 0.3 e at most, in perchlorates, where our DFT code's match a calculation with all the electrons."}, "notes": ["A Bader charge is not an oxidation state: in a salt it's usually smaller, and in an alloy it also counts how the atoms share the space.", "Our own script averages the atoms' charges, and gives any maximum of the density on a bond between two like atoms of a non-metal or metalloid to those atoms.", "Electrons between the atoms, as in an electride, count as an atom's unless the density has a maximum there.", "The values leave out spin–orbit coupling."], "caution": "The crystal's structure or ground state is in some doubt; see the notes after the results.", "structure": {"cell": {"a": 3.523, "c": 10.623}, "sites": [["Y", "1a", 0, 0, 0], ["Y", "2g", 0, 0, 0.3276], ["Pd", "2h", 0.5, 0.5, 0.1633], ["Au", "1d", 0.5, 0.5, 0.5]], "relaxed_in": "r²SCAN", "starting_structure": "a calculated one from the Alexandria database"}, "values": {"mean_charges_e": {"Y": 1.68, "Pd": -1.68, "Au": -1.69}, "mean_basin_volumes_Å3": {"Y": 15.6, "Pd": 27.7, "Au": 29.8}}, "ground_state": {"method": "r²SCAN", "program": "our DFT code", "energy_above_hull_meV_per_atom": 43, "magnetic_order": "none"}, "notes_on_the_results": {"notes": ["The remaining notes are on the crystal's structure and ground state.", "Another structure of this formula, one built by analogy with a form of Dy₃NiPd₂, in space group P2_1/m, lies 43 meV per atom below the crystal."]}, "run_times": {"this_property": ["Our DFT code, r²SCAN single point with Bader charges (6 atoms, 726 k-points): 22 s on 4 vCPUs (Intel Xeon)."]}}